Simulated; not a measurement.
{"formula": "BaZnF4", "space_group": "Pnma", "property": "electric field gradients and quadrupole couplings", "method": {"name": "r²SCAN", "program": "dft", "known_error": "In our tests on 74 crystals, 83 quadrupole couplings of various elements lay typically 10% from the measured ones, and within 25% four times in five, though small ones can be far off."}, "notes": ["The gradients are for atoms at rest. Vzz is the tensor's principal value of largest size. A coupling is the size of eQVzz/h, for the isotope's tabulated quadrupole moment Q (Stone, IAEA, INDC(NDS)-0833, 2021). A site's number counts its element's sites in the structure's order.", "The remaining notes are on the crystal's structure and ground state.", "The gap of a halide in r²SCAN is typically 25 to 35% too narrow, by our tests."], "caution": "Some of these results are doubtful; see the notes after them.", "values": {"sites": {"Ba": {"Vzz_1e21_V_per_m2": -8.39, "asymmetry": 0.9, "isotope": "137Ba", "quadrupole_coupling_size_MHz": 47.9, "highest_NQR_line_MHz": 27.0}, "Zn": {"Vzz_1e21_V_per_m2": -4.15, "asymmetry": 0.94, "Vzz_axis": "towards a neighbouring F", "isotope": "67Zn", "quadrupole_coupling_size_MHz": 12.3, "highest_NQR_line_MHz": 3.27}, "F1": {"Vzz_1e21_V_per_m2": 4.74, "asymmetry": 0.1}, "F2": {"Vzz_1e21_V_per_m2": 7.44, "asymmetry": 0.23}, "F3": {"Vzz_1e21_V_per_m2": 7.29, "asymmetry": 0.19}, "F4": {"Vzz_1e21_V_per_m2": 5.24, "asymmetry": 0.15}}}, "structure": {"cell": {"a": 5.763, "b": 4.24, "c": 14.493}, "sites": [["Ba", "4c", 0.2494, 0.25, 0.1029], ["Zn", "4c", 0.2823, 0.25, 0.8393], ["F", "4c", 0.0167, 0.25, 0.9267], ["F", "4c", 0.1054, 0.25, 0.7245], ["F", "4c", 0.2132, 0.25, 0.3306], ["F", "4c", 0.4928, 0.25, 0.9455]], "relaxed_in": "r²SCAN", "starting_structure": "a calculated one from the Open Quantum Materials Database"}, "ground_state": {"method": "r²SCAN", "program": "dft", "energy_above_hull_meV_per_atom": 8, "magnetic_order": "none"}, "notes_on_the_results": {"notes": ["Where the asymmetry is near 1, Vzz's sign and axis say little.", "The remaining notes are on the crystal's structure and ground state.", "The crystal's relaxation began in space group P2_1/c with 24 atoms in the primitive cell, and ended within 0.03 Å of the higher symmetry of space group Pnma.", "Another structure of this formula, a measured one (COD 2104455) in space group Cmc2_1, lies 6 meV per atom below the crystal."]}, "run_times": {"this_property": ["r²SCAN single point with electric field gradients (24 atoms, 112 k-points): 20 s on 16 vCPUs (Intel Xeon)."]}}